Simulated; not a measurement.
{"formula": "K2NaFeCl6", "space_group": "Fm-3m", "property": "relaxed structure and formation energy", "method": {"name": "r²SCAN+U+rVV10 (U = 2.5 eV on Fe)", "program": "dft", "known_error": "On oxides and halides with a U in our tests, it missed measured formation enthalpies by 0.03 eV per atom and volumes by 2% on average. Its competing phases and elements may have used any of our builds. Put on one zero, their energies agreed within 0.13 meV per atom in nine of ten, but about one magnetic run in fifty ended in another state."}, "notes": ["A learned potential took the relaxation's first steps, and DFT finished it. No distortion of lower symmetry was looked for, except any that an order of spins or orbitals brings, so the crystal may be unstable against one.", "The hull is built from a list of measured and predicted phases of these elements, in the same method. Most of those were relaxed by a learned potential and then loosely by DFT, which in a few left the potential's cell as it was.", "The energies of the metals with a U, and of O₂, F₂ and Cl₂, each have a shift that is fitted to measured formation enthalpies.", "The formation energy is relative to bcc K, bcc Na, Fe's fitted energy and Cl₂'s fitted energy.", "Our list of phases has no other structure of this formula, so none was compared.", "Its gap is called direct or indirect in the zone of the magnetic cell, which is twice as large as the crystal's primitive cell and folds its bands.", "In our tests on five chlorides and bromides, the gap in r²SCAN with a U was up to 1.5 eV too narrow.", "r²SCAN+U+rVV10 can choose the wrong magnetic order, or give one to a crystal that really has none."], "structure": {"cell": {"a": 10.039}, "sites": [["K", "8c", 0.25, 0.25, 0.25], ["Na", "4a", 0, 0, 0], ["Fe", "4b", 0.5, 0.5, 0.5], ["Cl", "24e", 0.2633, 0, 0]], "relaxed_in": "r²SCAN+U+rVV10 (U = 2.5 eV on Fe)", "before_relaxation": {"source": "a calculated one from the Open Quantum Materials Database", "space_group": "Fm-3m", "cell": {"a": 10.117}, "sites": [["K", "8c", 0.25, 0.25, 0.25], ["Na", "4a", 0, 0, 0], ["Fe", "4b", 0.5, 0.5, 0.5], ["Cl", "24e", 0.2645, 0, 0]]}}, "values": {"formation_energy_eV_per_atom": -1.753, "energy_above_hull_meV_per_atom": 7, "band_gap_eV": 2.28, "gap_is_direct": true, "least_direct_gap_eV": 2.28, "density_g_per_cm3": 2.43, "volume_Å3_per_atom": 25.3, "magnetic_order": "antiferromagnetic", "kind_of_order_is_decided_in_this_method": true, "net_moment_μB_per_formula_unit": 0.0, "dimensions_of_bonding": 3, "is_polar": false, "nearest_neighbours_Å": {"Fe–Cl": 2.38, "Na–Cl": 2.64, "K–Cl": 3.55}, "neighbours": {"K": "12 Cl at 3.55 Å [KCl₁₂ cuboctahedron]", "Na": "6 Cl at 2.64 Å [NaCl₆ octahedron]", "Fe": "6 Cl at 2.38 Å [FeCl₆ octahedron]", "Cl": "1 Fe at 2.38 Å, 1 Na at 2.64 Å and 4 K at 3.55 Å"}, "lowest_mixture_of_other_formulas": [{"formula": "KFeCl4", "space_group": "P2_1/c", "share_of_atoms": 0.6, "formation_energy_eV_per_atom": -1.492, "structure_is_from": "the Materials Project"}, {"formula": "KCl", "space_group": "Fm-3m", "share_of_atoms": 0.2, "formation_energy_eV_per_atom": -2.232, "structure_is_from": "the Materials Project"}, {"formula": "NaCl", "space_group": "Fm-3m", "share_of_atoms": 0.2, "formation_energy_eV_per_atom": -2.091, "structure_is_from": "the Materials Project"}], "energy_above_that_mixture_meV_per_atom": 7}, "notes_on_the_results": {"notes": ["Through its 6 Cl, Na shares corners with 6 Fe. Through its 6 Cl, Fe shares corners with 6 Na. That count leaves out K.", "Occupations of the d shells' natural orbitals, out of 1 for each spin, with U = 2.5 eV on Fe: Fe, majority 1.00 × 5 and minority 0.32 × 2, 0.08 × 3."]}, "run_times": {"relaxation_and_ground_state": ["The learned potential PET-OMat, first guess at the structure, which DFT may not use (10 atoms): 7 s on 4 vCPUs (AMD EPYC).", "r²SCAN+U+rVV10 single point, 6 runs (spin-polarised): from 7 s (10 atoms, 3×3×3 k-mesh, light settings) to 19 s (20 atoms, 16 k-points, light settings) on 4 vCPUs (Intel Xeon), summing to 67 s.", "r²SCAN+U+rVV10 relaxation, 3 runs (spin-polarised): from 8 s (10 atoms, 4×4×4 k-mesh, 6 steps) to 17 s (20 atoms, 108 k-points, 2 steps) on 16 vCPUs (Intel Xeon), summing to 33 s.", "r²SCAN+U+rVV10 single point (10 atoms, 3×3×3 k-mesh, light settings): 12 s on 4 vCPUs (Intel Xeon).", "r²SCAN+U+rVV10 single point with band energies, 2 runs (20 atoms, 108 k-points, spin-polarised): 15 s (bands at 12 k-points) and 29 s (bands at 30 k-points) on 16 vCPUs (Intel Xeon).", "Together these used 26 vCPU-minutes."]}}